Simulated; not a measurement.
{"formula": "AgPdSe4", "space_group": "P2/m", "property": "relaxed structure and formation energy", "method": {"name": "r²SCAN", "program": "dft", "known_error": "On compounds other than oxides and halides in our tests, it missed measured formation enthalpies by 0.06 eV per atom and volumes by 1.6% on average. Its competing phases and elements may have used any of our builds. Put on one zero, their energies agreed within 0.13 meV per atom in nine of ten, but about one magnetic run in fifty ended in another state."}, "notes": ["A learned potential took the relaxation's first steps, and DFT finished it. No distortion of lower symmetry was looked for, except any that an order of spins or orbitals brings, so the crystal may be unstable against one.", "The hull is built from a list of measured and predicted phases of these elements, in the same method. Most of those were relaxed by a learned potential and then loosely by DFT, which in a few left the potential's cell as it was.", "In our tests the cohesive energies of 22 transition metals missed by 0.4 eV per atom on average, and a compound carries its elements' errors in proportion.", "The states at the Fermi level are averaged over about 0.1 eV.", "A label such as Se1 counts that element's sites, in the structure's order.", "The formation energy is relative to fcc Ag, fcc Pd (ferromagnetic in r²SCAN, unlike the real metal; the moments lower that metal by about 10 meV per Pd atom) and trigonal Se.", "Our list of phases has no other structure of this formula, so none was compared."], "values": {"formation_energy_eV_per_atom": -0.155, "energy_above_hull_meV_per_atom": 52, "cohesive_energy_eV_per_atom": 3.0, "band_gap_eV": 0.0, "states_at_fermi_level_per_eV_per_atom": 0.43, "unenhanced_sommerfeld_coefficient_mJ_per_K2_per_mol_of_atoms": 1.02, "density_g_per_cm3": 6.59, "volume_Å3_per_atom": 22.25, "magnetic_order": "none", "dimensions_of_bonding": 3, "is_polar": false, "nearest_neighbours_Å": {"Se–Se": 2.37, "Pd–Se": 2.51, "Ag–Se": 2.57}, "neighbours": {"Ag": "6 Se (4 at 2.57 and 2 at 3.14 Å)", "Pd": "6 Se (2 at 2.51 and 4 at 2.57 Å) [PdSe₆ octahedron, angles 84 to 96°]", "Se1": "1 Se at 2.37 Å, 2 Pd at 2.57 Å and 1 Ag at 3.14 Å", "Se2": "1 Pd at 2.51 Å and 2 Ag at 2.57 Å"}, "shortest_distances_of_other_pairs_Å": {"Ag–Ag": 3.82, "Pd–Pd": 3.82}, "lowest_mixture_of_other_formulas": [{"formula": "AgSe2", "space_group": "Pnnm", "share_of_atoms": 0.5, "formation_energy_eV_per_atom": -0.088, "structure_is_by_analogy": true}, {"formula": "PdSe2", "space_group": "Pbca", "share_of_atoms": 0.5, "formation_energy_eV_per_atom": -0.325, "structure_is_from": "the Materials Project"}], "energy_above_that_mixture_meV_per_atom": 52}, "structure": {"cell": {"a": 4.852, "b": 3.824, "c": 7.204, "beta": 92.46}, "sites": [["Ag", "1a", 0, 0, 0], ["Pd", "1f", 0, 0.5, 0.5], ["Se", "2m", 0.3092, 0, 0.3918], ["Se", "2n", 0.2233, 0.5, 0.8212]], "relaxed_in": "r²SCAN", "before_relaxation": {"source": "a calculated one from the Alexandria database", "space_group": "P2/m", "cell": {"a": 4.832, "b": 3.872, "c": 7.241, "beta": 90.98}, "sites": [["Ag", "1a", 0, 0, 0], ["Pd", "1f", 0, 0.5, 0.5], ["Se", "2m", 0.3114, 0, 0.3886], ["Se", "2n", 0.2271, 0.5, 0.8173]]}}, "notes_on_the_results": {"notes": ["Through its 6 Se, Ag shares edges with 2 Ag and 4 Pd. Through its 6 Se, Pd shares edges with 4 Ag and 2 Pd.", "No lower state came from starting with parallel or opposed spins. The first, coarse run had moments, which died in the relaxation."]}, "run_times": {"relaxation_and_ground_state": ["The learned potential PET-MAD, first guess at the structure, which DFT may not use (6 atoms): 12 s on 4 vCPUs (AMD EPYC).", "r²SCAN single point, 8 runs (6 atoms): from 12 s (72 k-points, spin-polarised) to 27 s (630 k-points) on 4 vCPUs (AMD EPYC), summing to 2.1 min.", "r²SCAN single point, 4 runs (12 atoms, spin-polarised, light settings): from 11 s (128 k-points) to 15 s (120 k-points) on 16 vCPUs (AMD EPYC), summing to 51 s.", "r²SCAN relaxation, 2 runs (6 atoms, 288 k-points, spin-polarised, 6 steps): 18 to 19 s each on 16 vCPUs (AMD EPYC).", "r²SCAN single point with band energies (6 atoms, 320 k-points, bands at 462 k-points): 11 s on 16 vCPUs (AMD EPYC).", "Together these used 36 vCPU-minutes."]}}